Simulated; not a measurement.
{"formula": "Cu3RuS4", "space_group": "I-42m", "property": "plasma frequency and Fermi velocity", "method": {"name": "r²SCAN", "program": "The DFT code and BoltzTraP2 26.3.1", "known_error": "In our tests on 28 metals, its plasma frequencies missed the measured ones by 13% in the median and were mostly too high, most of all in the magnets Fe and FeSn, at 1.7 and 2.6 times the measured."}, "notes": ["BoltzTraP2 interpolated the bands from 153 irreducible k-points. The sums over the Fermi surface are at 300 K, without spin–orbit coupling. The plasma frequency is Drude's, unscreened. All electrons are taken to have one mean free path λ, which isn't calculated. Correlations that make electrons heavier are left out."], "structure": {"cell": {"a": 5.225, "c": 10.31}, "sites": [["Cu", "2a", 0, 0, 0], ["Cu", "4d", 0, 0.5, 0.25], ["Ru", "2b", 0, 0, 0.5], ["S", "8i", 0.2457, 0.2457, 0.3758]], "relaxed_in": "r²SCAN", "starting_structure": "a calculated one from the Open Quantum Materials Database"}, "values": {"plasma_frequency_eV": 1.99, "rms_fermi_velocity_1e5_m_per_s": 2.67, "resistivity_times_mean_free_path_1e-16_ohm_m2": 35.4, "lowest_plasma_frequency_eV": 1.4, "highest_plasma_frequency_eV": 2.23, "resistivity_times_mean_free_path_along_best_axis_1e-16_ohm_m2": 28.5, "resistivity_times_mean_free_path_along_worst_axis_1e-16_ohm_m2": 69.1}, "ground_state": {"method": "r²SCAN", "program": "dft", "energy_above_hull_meV_per_atom": 93, "magnetic_order": "none"}, "notes_on_the_results": {"notes": ["The plasma frequency is 2.23 eV in the ab plane and 1.40 along c, with a root mean square of 1.99. On their own k-mesh, these sums have 0.38 states per eV and atom at the Fermi level.", "The resistivity times λ is 28.5 × 10⁻¹⁶ Ω m² in the ab plane and 69.1 along c, with a harmonic mean of 35.4."]}, "run_times": {"this_property": ["r²SCAN single point with band energies, 2 runs (8 atoms, 400 k-points): 26 s (bands at 66 k-points) and 37 s (bands at 153 k-points) on 4 vCPUs (Intel Xeon).", "r²SCAN single point with band energies (8 atoms, 400 k-points, bands at 320 k-points): 14 s on 16 vCPUs (AMD EPYC).", "BoltzTraP2, band interpolation and Boltzmann transport, 2 runs (8 atoms, 4 bands): 4 s (66 irreducible k-points) and 4 s (153 irreducible k-points) on 4 vCPUs (AMD EPYC).", "Together these used 8.5 vCPU-minutes."]}}